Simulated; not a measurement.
{"formula": "Ag7ZnGa2Sn2", "space_group": "Cmmm", "property": "relaxed structure and formation energy", "method": {"name": "r²SCAN", "program": "dft", "known_error": "On alloys and other crystals with few anions or none in our tests, it missed measured formation enthalpies by 0.05 eV per atom and volumes by 1.5% on average. Its competing phases and elements may have used any of our builds. Put on one zero, their energies agreed within 0.13 meV per atom in nine of ten, but about one magnetic run in fifty ended in another state."}, "notes": ["The values with spin–orbit coupling rest on a further run, with no atom moved. All the others leave it out.", "The hull is built from a list of measured and predicted phases of these elements, in the same method. Most of those were relaxed by a learned potential and then loosely by DFT, which in a few left the potential's cell as it was.", "In our tests the cohesive energies of 22 transition metals missed by 0.4 eV per atom on average, and a compound carries its elements' errors in proportion.", "The states at the Fermi level are averaged over about 0.1 eV.", "A label such as Ag1 counts that element's sites, in the structure's order.", "Our list of phases has no other structure of this formula, so none was compared.", "r²SCAN puts grey tin, the reference for Sn, about 0.1 eV per atom too far below white tin, the metal (against the real difference in Mehl et al., arXiv:2010.07168). So a metal's formation energy can be about 0.1 eV too high for each Sn atom, as our fit to measured intermetallics also finds, with a wide scatter. That changes its energy above the hull only where elemental Sn is a competing phase."], "values": {"formation_energy_eV_per_atom": 0.079, "energy_above_hull_meV_per_atom": 101, "cohesive_energy_eV_per_atom": 2.73, "band_gap_eV": 0.0, "states_at_fermi_level_per_eV_per_atom": 0.33, "unenhanced_sommerfeld_coefficient_mJ_per_K2_per_mol_of_atoms": 0.78, "density_g_per_cm3": 8.86, "volume_Å3_per_atom": 18.7, "magnetic_order": "none", "formation_energy_with_spin_orbit_eV_per_atom": 0.08, "band_gap_with_spin_orbit_eV": 0.0, "states_at_fermi_level_with_spin_orbit_per_eV_per_atom": 0.33, "dimensions_of_bonding": 3, "is_polar": false, "nearest_neighbours_Å": {"Ag–Ag": 2.8, "Ag–Ga": 2.8, "Ag–Sn": 2.85, "Ag–Zn": 2.86}, "neighbours": {"Ag1": "8 Ag at 2.86 Å and 4 Zn (2 at 2.92 and 2 at 2.94 Å) [cuboctahedron]", "Ag2": "2 Ga at 2.80 Å, 4 Ag (1 at 2.80, 2 at 2.94 and 1 at 3.04 Å) and 2 Sn at 2.85 Å", "Ag3": "6 Ag (2 at 2.86, 2 at 2.92 and 2 at 2.94 Å), 2 Zn at 2.86 Å, 2 Ga at 2.98 Å and 2 Sn at 3.00 Å [cuboctahedron]", "Zn": "12 Ag (8 at 2.86, 2 at 2.92 and 2 at 2.94 Å) [cuboctahedron]", "Ga": "6 Ag (2 at 2.80 and 4 at 2.98 Å) and 4 Sn (2 at 2.92 and 2 at 2.94 Å)", "Sn": "6 Ag (2 at 2.85 and 4 at 3.00 Å) and 4 Ga (2 at 2.92 and 2 at 2.94 Å)"}, "lowest_mixture_of_other_formulas": [{"formula": "Ag4ZnGa", "space_group": "Pnma", "share_of_atoms": 0.5, "formation_energy_eV_per_atom": -0.036, "structure_is_from": "Alexandria"}, {"formula": "Ag3Ga", "space_group": "R3", "share_of_atoms": 0.333, "formation_energy_eV_per_atom": -0.014, "structure_is_by_analogy": true}, {"formula": "Sn", "share_of_atoms": 0.167}], "energy_above_that_mixture_meV_per_atom": 101}, "structure": {"cell": {"a": 5.846, "b": 5.872, "c": 13.072}, "sites": [["Ag", "2a", 0, 0, 0], ["Ag", "4h", 0.2396, 0, 0.5], ["Ag", "8m", 0.25, 0.25, 0.1504], ["Zn", "2b", 0.5, 0, 0], ["Ga", "4k", 0, 0, 0.3147], ["Sn", "4l", 0, 0.5, 0.3161]], "relaxed_in": "r²SCAN", "before_relaxation": {"source": "a calculated one from the Alexandria database", "space_group": "C2/m", "cell": {"a": 5.897, "b": 5.926, "c": 13.285, "beta": 91.63}, "sites": [["Ag", "2a", 0, 0, 0], ["Ag", "4i", 0.2406, 0, 0.4976], ["Ag", "8j", 0.2424, 0.249, 0.8492], ["Zn", "2b", 0, 0.5, 0], ["Ga", "4i", 0.0007, 0, 0.6851], ["Sn", "4i", 0.4977, 0, 0.6836]]}}, "notes_on_the_results": {"notes": ["DFT reaches this structure both by itself and after a learned potential has taken the relaxation's first steps. No distortion of lower symmetry was looked for, except any that an order of spins or orbitals brings, so the crystal may be unstable against one.", "The crystal's relaxation began in space group C2/m with 12 atoms in the primitive cell, and ended within 0.03 Å of the higher symmetry of space group Cmmm.", "The formation energy is relative to fcc Ag, hcp Zn, α-Ga and grey Sn.", "No lower state came from starting with parallel spins."]}, "run_times": {"relaxation_and_ground_state": ["The learned potential PET-MAD, first guess at the structure, which DFT may not use (12 atoms): 13 s on 4 vCPUs (AMD EPYC).", "r²SCAN single point, 3 runs (12 atoms): from 14 s (147 k-points, light settings) to 26 s (48 k-points, spin-polarised) on 4 vCPUs (Intel Xeon), summing to 65 s.", "r²SCAN single point, 2 runs (12 atoms, 147 k-points, spin-polarised, light settings): 11 to 14 s each on 16 vCPUs (Intel Xeon).", "r²SCAN relaxation, 6 runs (12 atoms): from 6 s (64 k-points, 7 steps) to 47 s (192 k-points, 8 steps) on 16 vCPUs, summing to 2.8 min.", "r²SCAN single point with band energies (12 atoms, 196 k-points, bands at 282 k-points): 20 s on 16 vCPUs (Intel Xeon).", "r²SCAN single point with density of states (12 atoms, 98 k-points, 784-point k-mesh for the density of states): 11 s on 16 vCPUs (AMD EPYC).", "r²SCAN+SOC single point with density of states (12 atoms, 98 k-points, 784-point k-mesh for the density of states): 75 s on 16 vCPUs (Intel Xeon).", "Together these used 85 vCPU-minutes."]}}